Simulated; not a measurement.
{"property": "capture of carriers at a defect's level", "host": "α-Al₂O₃", "formula": "Al2O3", "space_group": "R-3c", "defect": "N on a site of O next to an interstitial Cu", "symbol": "N_O–Cu_i", "level": "(-1/-2)", "method": "Every value is calculated by DFT, and not measured, in our plane-wave PAW DFT code. Each is under its method's name: the screened hybrid HSE06; DD-r²SCAN, which is r²SCAN with a share of 1/ε∞ = 0.322 of unscreened exact exchange; the middle-range hybrid HISS; or plain r²SCAN, whose gap is too narrow. The cell has 190 sites, on r²SCAN's lattice, with one mean-value k-point and smooth cutoffs centred on 510 eV (HSE06 and HISS) and 540 eV (DD-r²SCAN and r²SCAN). Each charge's start came from a search of many sites, shapes and spins in r²SCAN and HSE06, on an earlier build. HSE06 relaxed those starts. To find two states that a downhill path joins, one charge's structure is then given the other charge and relaxed. Each method relaxed both states at those spins, and followed each along the line through the minima, with closed shells kept unpolarised. Lower electronic states were searched for at both minima's structures, and not at the other points. The points take a looser SCF tolerance than the default, which moved a test's energy by under 0.2 meV. Where the carrier leaves its orbital on the defect, the difference of the two curves is extended as a straight line. Levels have Kumagai and Oba's correction (Phys. Rev. B 89, 195205), and count from that method's own band edges. The ions beyond the cell are added, as a second vibration that a point charge displaces, to the relaxation energies, Huang–Rhys factors, light, barriers and cross-sections. Cross-sections follow Alkauskas, Yan and Van de Walle (Phys. Rev. B 90, 075202), on each method's anharmonic curves. All take HSE06's electron–phonon coupling with the bands within 26 meV of the edge, uncorrected for the cell's charge, and a point charge's Sommerfeld factor at HSE06's harmonic mean mass. That analysis is by our own code. There is no spin–orbit coupling, dispersion term, vibrational entropy or narrowing of the gap by vibrations.", "lab_check": {"result": "This kind missed most of the marks that were set before it was compared with measurements. Only its levels passed. The figures are HSE06's, mostly for Si, Ge and GaN, and no gate oxide or silicon nitride was checked.", "levels": "Passed in HSE06 and DD-r²SCAN, and missed in the other two. 55 of 57 were found, and missed by 0.13 eV on average (10% of the gap), and by up to 0.67. DD-r²SCAN's missed by 0.13, HISS's by 0.18 and r²SCAN's by 0.28. Differences within a host missed by 0.14 eV, which is 90% of their mean size, though those over 0.2 eV had the right sign in 93% of pairs. The only three in oxides (Ga₂O₃ and ZnO) were all about 0.4 eV too shallow (34 to 71% of their depth). HSE06's gaps of GaN and AlN are 8% too narrow, and the other hybrids' 5 to 16% too wide. Oxides' gaps may be further off.", "relaxation_energies": "Missed. 20 were too large by 0.17 eV on average (53% of the measured mean), as an offset and not a factor, and the other hybrids' were larger still. In GaN about 0.07 eV of that comes from how the measured ones are defined. Changes within a host were good to 28%, and those over 0.1 eV had the right sign in 96% of pairs. Ten phonon energies were 37% too low, largely as they leave out the ions beyond the cell.", "light": "Missed. All 16 energies were too low, by 0.45 eV on average (17%; DD-r²SCAN's missed by 12% and HISS's by 11%) and by up to 1.3 in ZnO, though changes over 0.2 eV within a host all had the right sign. Ten widths in GaN were within 11% on average, but their order was unreliable.", "cross_sections": "Missed badly. 30 of 44 got a value. The 16 that release under three times their relaxation energy were off by a median factor of 10, and by up to 10⁵. The other 14 were off by a median factor of about 6,000, and by up to 10¹⁰ or more, nearly all too low, as were all 7 at attractive centres.", "barriers": "Missed. The cross-sections' own had a value for only 11, which missed by 0.02 eV on average, or as much as their size. Of the 16 classical barriers on the curves, 8 were under 0.1 eV, and the rest were 0.12 to 2.3 eV. So a high barrier or a small cross-section here doesn't show that the real capture is slow."}, "known_error": "A random sample, of 69 levels of 25 defects, was repeated in HSE06 in a cell about twice as large, at one k-point. In gaps over 2 eV the levels moved by 0.3% of the gap on average, the relaxation energies by 1.5% of their mean and the barriers by 5% of theirs. In narrower gaps those were 1.3%, 7% and 27%, the last mostly in a few cases. Cross-sections typically moved under twofold, but at worst by over 10⁵ (in Ge). By the later, fuller set of those repeats, about one in nine distances between the minima, and one in seven Huang–Rhys factors, moved by 10% or more. Searching 26 crossings in all coordinates changed their barriers by about 20% of their mean, and lowered 5 by over 0.1 eV. In a small cell, VASP's HSE06 repeated 172 sums of the two relaxation energies to 0.3% of their mean in the wider gaps, and to 0.5% in the narrower. In one more it ended in another electronic state, and was 55% higher. A barrier that rests on an extended curve is rough. Searching 61 defects again, with three times the random moves, found a lower state at 7 of their 183 stable charges (4%).", "definitions": "Q is the mass-weighted distance along the straight line from the higher charge's minimum (x = 0) to the lower's (x = 1). A charge's relaxation energy is its energy at the other's structure above its own minimum. Its phonon energy is from the cell's curvature along Q about that minimum, and its Huang–Rhys factor counts the phonons in its relaxation. A barrier on the curves is the least classical energy at which the two states meet, with the carrier at its band's edge. Tunnelling or a crossing off the line can make a real activation energy far lower, and a repulsive centre's field adds to it. Marcus's is (released − λ)²/4λ, for the mean relaxation energy λ, where the two are within twofold. A capture is inverted if it releases more than the final charge's relaxation energy. Light's energies are vertical ones, between the level and that band's edge. They're given where they lie in the gap and both charges keep the carrier on the defect, and don't show that it glows. A width is at half height, for a Gaussian. It takes one vibration along the line for all those in the cell, and so is narrower than they would give wherever soft and stiff ones both take part. A cross-section is for direct capture by many phonons alone, into one final structure, and is the coefficient over √(3kT/m), with the density-of-states mass. It leaves out capture through excited or hydrogen-like states, other vibrations, Auger capture and light, so a real one can be far larger. The carrier is taken to be in its band, though many oxides trap holes by themselves. A host's atom between the sites, with an empty site beside it, has sometimes just swung aside by about 1 Å, with its bonds whole. A small v is a vacancy.", "notes_with_values_in_HSE06_unless_they_name_another_method": ["Some of these results are doubtful; see the notes after them."], "band_gap_eV": {"HSE06": 8.11, "DD-r²SCAN": 10.15, "HISS": 9.45, "r²SCAN": 7.15}, "level_above_valence_band_eV": {"HSE06": 6.85, "DD-r²SCAN": 8.06, "HISS": 7.58, "r²SCAN": 6.1}, "distance_between_the_minima_u½Å": {"HSE06": 4.14, "DD-r²SCAN": 4.19, "HISS": 4.13, "r²SCAN": 4.18}, "longest_move_of_an_atom_Å": {"HSE06": 0.63, "DD-r²SCAN": 0.61, "HISS": 0.61, "r²SCAN": 0.65}, "part_of_each_relaxation_energy_from_ions_beyond_the_cell_eV": 0.39, "states": [{"charge": -1, "net_spin_μB": 1, "structure_in_HSE06": "One Cu lies between the sites, with 5 O at 2.03 to 2.48 Å, 1 N at 2.07 Å and 4 Al at 2.18 to 2.47 Å. One N lies on a 4-fold site of O, with 4 Al at 1.84 to 1.96 Å and 1 Cu at 2.07 Å. Those two atoms are 2.07 Å apart.", "relaxation_energy_eV": {"HSE06": 2.12, "DD-r²SCAN": 2.28, "HISS": 2.26, "r²SCAN": 2.07}, "phonon_energy_meV": {"HSE06": 32, "DD-r²SCAN": 34, "HISS": 34, "r²SCAN": 31}, "Huang_Rhys_factor": {"HSE06": 58.0, "DD-r²SCAN": 59.0, "HISS": 58.0, "r²SCAN": 58.0}}, {"charge": -2, "net_spin_μB": 0, "structure_in_HSE06": "One O lies between the sites, with 4 Al at 1.80 to 1.95 Å and 2 O at 2.16 to 2.23 Å. One Cu lies between the sites, with 5 O at 2.05 to 2.56 Å, 1 N at 2.07 Å and 5 Al at 2.18 to 2.66 Å. One N lies on a 4-fold site of O, with 4 Al at 1.84 to 1.96 Å and 1 Cu at 2.07 Å. A 4-fold site of O is empty, 1.25 Å from the O, 1.48 Å from the Cu and 2.84 Å from the N. Of the host's other atoms, these have drawn apart: O–Al from 1.97 to 2.63 Å.", "relaxation_is_a_rough_one_from_an_extended_curve_in": "r²SCAN", "relaxation_energy_eV": {"HSE06": 1.93, "DD-r²SCAN": 2.25, "HISS": 2.31, "r²SCAN": 1.82}, "phonon_energy_meV": {"HSE06": 49, "DD-r²SCAN": 50, "HISS": 50, "r²SCAN": 49}, "Huang_Rhys_factor": {"HSE06": 35.0, "DD-r²SCAN": 41.0, "HISS": 42.0, "r²SCAN": 32.0}}], "electron_capture": {"reaction": "N_O–Cu_i(-1) + e⁻ → N_O–Cu_i(-2)", "centre": "repulsive", "energy_released_eV": {"HSE06": 1.27, "DD-r²SCAN": 2.08, "HISS": 1.87, "r²SCAN": 1.05}, "barrier_on_the_curves_eV": {"DD-r²SCAN": 0.01, "HISS": 0.04}, "Marcus's_barrier_eV": {"HSE06": 0.07, "DD-r²SCAN": 0.0, "HISS": 0.02, "r²SCAN": 0.1}, "absorbed_light_that_frees_the_carrier_eV": {"HSE06": 3.39, "DD-r²SCAN": 4.36, "HISS": 4.12, "r²SCAN": 3.12}, "direct_multiphonon_cross_section_at_300_K_cm²": {"HSE06": 9.7e-17, "DD-r²SCAN": 3.1e-15, "HISS": 1.1e-15, "r²SCAN": 3.3e-17}, "its_range_among_the_hybrids_in_decades": 1.5, "in_HSE06": {"coupling_eV_per_u½Å": 0.13, "coupling_taken_at": "N_O–Cu_i(-2)", "Sommerfeld_factor_at_300_K": 0.011, "coefficient_at_300_K_cm³_per_s": 1.8e-09, "cross_section_cm²": {"150 K": 8.9e-18, "450 K": 3.3e-16}, "its_activation_energy_near_300_K_eV": 0.08}}, "hole_capture": {"reaction": "N_O–Cu_i(-2) + h⁺ → N_O–Cu_i(-1)", "centre": "attractive", "energy_released_eV": {"HSE06": 6.85, "DD-r²SCAN": 8.06, "HISS": 7.58, "r²SCAN": 6.1}, "barrier_on_the_curves_eV": {"HSE06": "over 2.5", "DD-r²SCAN": "over 2.5", "HISS": "over 2.5", "r²SCAN": "over 2.5"}, "Marcus's_barrier_eV": {"HSE06": "over 2.5", "DD-r²SCAN": "over 2.5", "HISS": "over 2.5", "r²SCAN": 2.23}, "emitted_light_eV": {"HSE06": 4.72, "DD-r²SCAN": 5.79, "HISS": 5.32, "r²SCAN": 4.03}, "its_width_at_0_K_eV": {"HSE06": 0.65, "DD-r²SCAN": 0.66, "HISS": 0.66, "r²SCAN": 0.64}, "doubts_on_the_cross_section": "In HSE06 the capture releases over three times its relaxation energy, where one vibration gives far too little, and other routes usually take over. An attractive centre often captures much faster through its hydrogen-like states.", "direct_multiphonon_cross_section_at_300_K_cm²": {"HSE06": "under 1e-24", "DD-r²SCAN": "under 1e-24", "HISS": "under 1e-24", "r²SCAN": "under 1e-24"}, "in_HSE06": {"coupling_eV_per_u½Å": 0.0056, "coupling_taken_at": "N_O–Cu_i(-1)", "Sommerfeld_factor_at_300_K": 31.0}}, "agreement_between_methods": {"the_level_lies": {"in the gap's upper half": "HSE06, DD-r²SCAN, HISS and r²SCAN"}, "the_lower_barrier_on_the_curves_is": {"the electron's": "HSE06, DD-r²SCAN, HISS and r²SCAN"}, "the_electron's_capture_is": {"not inverted": "HSE06, DD-r²SCAN, HISS and r²SCAN"}, "the_hole's_capture_is": {"inverted": "HSE06, DD-r²SCAN, HISS and r²SCAN"}, "range_of_λ_among_the_hybrids_as_percent_of_its_mean": 12}, "atoms_in_HSE06": {"orbital_that_takes_the_carrier": "By Löwdin's projections at x = 0.5 and one k-point, which can make like atoms differ, it has 22% on Al7 (mostly p), 16% on Cu1 (mostly s), 13% on O2 (mostly p), 11% on Al6 (mostly p), 6% on O3 (mostly p) and 5% on O1 (mostly p), and 3% on the half of the atoms that is furthest from the defect.", "bonds_and_near_distances_that_change_most_Å_from_-1_to_-2": ["O2–Al8 2.828 → 1.910", "O2–Cu1 2.048 → 2.465", "Al6–O5 2.057 → 2.401", "O6–Al6 2.019 → 2.304", "Al8–O7 1.995 → 2.260", "Al8–O8 1.980 → 2.231"], "columns": "atom | place at x = 0, in Å from the defect's middle | move to x = 1, in Å | moments at x = 0 and 1, in μB | Bader charges likewise", "nearest_atoms": ["Cu1 | 0.88 -0.17 0.52 | 0.02 -0.09 -0.06 | 0.17 0.00 | -0.01 -0.68", "N1 | -0.88 0.17 -0.52 | 0.00 -0.01 0.01 | 0.01 0.00 | -2.32 -2.31", "Al1 | -1.61 1.65 0.30 | 0.01 -0.01 0.01 | 0.00 0.00 | 2.57 2.56", "Al2 | 0.67 0.28 -1.61 | -0.04 -0.03 -0.03 | 0.01 0.00 | 2.56 2.54", "Al3 | -1.62 -1.06 -1.80 | -0.05 0.02 -0.01 | 0.00 0.00 | 2.57 2.57", "Al4 | -1.64 -1.06 0.81 | 0.04 -0.01 0.02 | 0.01 0.00 | 2.58 2.58", "O1 | -0.15 -1.21 1.92 | -0.01 0.09 0.07 | 0.07 0.00 | -1.66 -1.66", "O2 | 1.51 -1.35 -1.03 | -0.20 -0.23 -0.55 | 0.15 0.00 | -1.66 -1.75", "O3 | 2.51 0.50 1.83 | -0.06 -0.01 -0.01 | 0.10 0.00 | -1.72 -1.72", "Al5 | 0.74 0.34 2.70 | -0.01 0.00 0.02 | 0.02 0.00 | 2.57 2.58", "O4 | 1.51 1.84 -0.53 | -0.01 0.01 0.02 | 0.01 0.00 | -1.71 -1.71", "Al6 | 0.79 -2.52 0.22 | 0.06 0.10 -0.28 | 0.06 0.00 | 2.55 2.45", "Al7 | 3.13 -1.08 0.92 | -0.09 -0.06 0.01 | 0.15 0.00 | 2.47 2.45", "O5 | 2.21 -2.52 1.70 | 0.08 0.00 0.16 | 0.06 0.00 | -1.76 -1.74", "O6 | 0.03 -3.73 1.65 | 0.00 0.02 0.03 | 0.00 0.00 | -1.73 -1.72", "Al8 | 0.76 -2.45 -3.52 | 0.08 0.12 0.25 | 0.00 0.00 | 2.59 2.59", "O7 | -0.71 -2.47 -4.87 | -0.02 0.01 -0.02 | 0.00 0.00 | -1.72 -1.72", "O8 | 1.48 -3.73 -4.86 | 0.01 -0.02 -0.01 | 0.00 0.00 | -1.73 -1.72"]}, "curves_in_HSE06": {"columns": "x | Q in u½Å | the cell's energy in eV above its own minimum, of N_O–Cu_i(-1) | of N_O–Cu_i(-2). Brackets mark a point that the curve leaves out, as one charge's electrons are changing their state there or before it, and a dash one that wasn't obtained.", "points": ["-1.02 | -4.21 | 2.667 | –", "-0.79 | -3.27 | 1.458 | (3.373)", "-0.53 | -2.20 | 0.613 | (2.517)", "-0.27 | -1.10 | 0.150 | (1.978)", "0.00 | 0.00 | 0.000 | 1.538", "0.17 | 0.69 | 0.056 | 1.245", "0.33 | 1.38 | 0.216 | 0.932", "0.50 | 2.07 | 0.466 | 0.618", "0.67 | 2.76 | 0.794 | 0.329", "0.83 | 3.45 | 1.202 | 0.101", "1.00 | 4.14 | 1.729 | 0.000", "1.21 | 5.01 | 2.741 | 0.272", "1.30 | 5.37 | 3.402 | 0.641", "1.41 | 5.83 | 4.570 | 1.467", "1.50 | 6.22 | 6.060 | 2.682"]}, "host_crystal": {"primitive_cell_Å": ["-4.7596 0.0000 0.0000", "2.3798 -4.1219 0.0000", "-2.3798 1.3740 4.3321"], "supercell_matrix": [[-2, -3, -1], [0, 2, -1], [3, 0, -1]], "nearest_image_Å": 12.7, "means_over_directions_in_r²SCAN": {"optical_permittivity": 3.1, "static_permittivity": 10.1, "mean_longitudinal_optical_phonon_meV": 108}, "masses_of_one_band_and_valley_in_HSE06": {"electron": {"density_of_states": 0.38, "harmonic_mean": 0.38}, "hole": {"density_of_states": 2.1, "harmonic_mean": 0.9}}}, "notes_on_the_results": {"notes_with_values_in_HSE06_unless_they_name_another_method": ["This N_O–Cu_i(-1) lies 0.26 eV above the lowest that was found at that charge, and so is metastable. The level between the two charges' lowest states is at 7.11 eV from the valence band's edge.", "N_O–Cu_i(-1) is never the lowest charge (a negative U), by at least 0.51 eV: 0 and -2 are equal at 7.62 eV from the valence band's edge.", "In HSE06, DD-r²SCAN, HISS and r²SCAN an atom moves by over 0.6 Å, so one straight vibration describes the change only roughly."]}, "run_times": ["HSE06 relaxation and search for lower electronic states in our DFT code, 4 runs (191 atoms): 19 to 31 s each on one H100.", "HSE06 in our DFT code: both charges' relaxations, the points of both curves, and the searches for lower electronic states (191 atoms): 175 s on one H100.", "HSE06 relaxation of the perfect supercell, and band edges in the primitive cell, in our DFT code (190 atoms): 22 s on one H200.", "HSE06 electron–phonon couplings with the band edges in our DFT code (191 atoms): 111 s on one H100.", "DD-r²SCAN in our DFT code: both charges' relaxations, the points of both curves, and the searches for lower electronic states (191 atoms): 245 s on one H100.", "DD-r²SCAN relaxation of the perfect supercell, and band edges in the primitive cell, in our DFT code (190 atoms): 14 s on one H200.", "HISS in our DFT code: both charges' relaxations, the points of both curves, and the searches for lower electronic states (191 atoms): 258 s on one H100.", "HISS relaxation of the perfect supercell, and band edges in the primitive cell, in our DFT code (190 atoms): 28 s on one H200.", "r²SCAN in our DFT code: both charges' relaxations, the points of both curves, and the searches for lower electronic states (191 atoms): 642 s on 32 vCPUs (Intel Xeon 6975P-C).", "r²SCAN relaxation of the perfect supercell, and band edges in the primitive cell, in our DFT code (190 atoms): 12 s on 32 vCPUs (AMD EPYC)."]}